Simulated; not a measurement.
{"formula": "YbSe", "space_group": "Fm-3m", "property": "relaxed structure and ground state", "method": {"name": "HSEsol", "program": "our DFT code", "in_general": "The crystal is relaxed with density functional theory in our DFT code, a plane-wave PAW code, using HSEsol, a hybrid of PBEsol with a quarter of exact exchange at short range, with spin. DFT starts from a learned potential's guess (PET-MAD or PET-OMat) where that lies near the starting structure, and from the starting structure too where the guess goes far. A few collinear magnetic orders are tried wherever a moment survives, and the relaxation keeps the starting symmetry unless such an order lowers it. All this is at 0 K, for perfectly ordered crystals, without zero-point energy, spin–orbit coupling, a Hubbard U or long-range dispersion forces. Here r²SCAN relaxes each crystal first and searches its magnetic orders. HSEsol then relaxes it again on a coarser k-mesh, and its energy is corrected to the usual mesh by the change that r²SCAN shows between the two. In HSE06, where we tested it, that leaves an error of about 2 meV per atom in an insulator, and up to 20 in a metal. Where both functionals give a crystal no moments and a gap of over 0.15 eV, and r²SCAN shows that the coarser mesh displaces its structure, that is corrected in the same way.", "caveats": ["With divalent ytterbium a hybrid's gap can depend on the code. In HSE06, on the same structures of YbS, YbSe and YbTe, VASP's gap was narrower than that of our DFT code by 12 to 17%, which is about 0.1 eV. In those DFT code is probably nearer to HSE06's own result, since its all-electron and PAW gaps differed by 1% in YbSe, though no independent code has confirmed that. YbB₆ went the other way, with a small gap in VASP and none in our DFT code.", "HSEsol keeps HSE06's screening length, which HSE06's authors chose partly by its agreement with 13 solids' measured band gaps, and this crystal may have been among them."]}, "notes": ["Yb's 4f electrons are in the valence. Functionals often place such levels poorly, and we haven't tested HSEsol on them."], "values": {"volume_Å3_per_atom": 25.41, "density_g_per_cm3": 8.23, "formation_energy_eV_per_atom": -2.214, "band_gap_eV": 0.99, "least_direct_gap_eV": 1.27, "magnetic_order": "none"}, "structure": {"cell": {"a": 5.88}, "sites": [["Yb", "4a", 0, 0, 0], ["Se", "4b", 0.5, 0.5, 0.5]], "relaxed_in": "HSEsol", "starting_structure": "a measured one from the Crystallography Open Database", "before_relaxation": {"space_group": "Fm-3m", "cell": {"a": 5.867}, "sites": [["Yb", "4a", 0, 0, 0], ["Se", "4b", 0.5, 0.5, 0.5]]}}, "measured": ["Measured at an unlisted temperature: a = 5.867 Å (Wyckoff, Crystal Structures, volume 1, 1963; COD 9008774). The relaxed volume is 0.7% larger."], "notes_on_the_results": {"notes": ["Relaxed YbSe: space group Fm-3m, 2 atoms in the primitive cell, 25.41 Å³ per atom, 8.23 g/cm³", "Neighbours: Yb has 6 Se at 2.94 Å [YbSe₆ octahedron]. Se has 6 Yb at 2.94 Å.", "Formation energy: −2.214 eV per atom, from fcc Yb (space group Fm-3m) and trigonal Se (space group P3_121).", "Magnetism: no moments. No lower state with moments came from a search in r²SCAN.", "HSEsol began from r²SCAN's result, and ran on a coarser k-mesh. r²SCAN makes this crystal a metal, unlike HSEsol, so it can't correct the energy for that mesh, which may leave it off by up to about 20 meV per atom.", "r²SCAN had relaxed the crystal to 24.69 Å³ per atom.", "Band gap (HSEsol): 0.99 eV, indirect, from Γ to X. The least direct gap is 1.27 eV, at X. On this structure r²SCAN has no gap."]}, "run_times": {"this_calculation": ["Our DFT code, r²SCAN single point, 6 runs (2 atoms): from 3 s (10×10×10 k-mesh, light settings) to 8 s (10×10×10 k-mesh, spin-polarised, light settings) on 4 vCPUs (Intel Xeon), summing to 31 s.", "Our DFT code, r²SCAN relaxation, 2 runs (2 atoms): 15 s (12×12×12 k-mesh, 5 steps) and 21 s (16×16×16 k-mesh, 4 steps) on 4 vCPUs (Intel Xeon).", "Our DFT code, HSEsol relaxation (2 atoms, 1,024 k-points, 4 steps): 90 s on 16 vCPUs (AMD EPYC).", "Our DFT code, r²SCAN single point with band energies (2 atoms, 1,024 k-points, bands at 145 k-points): 6 s on 4 vCPUs (Intel Xeon).", "Our DFT code, HSEsol single point with band energies (2 atoms, 7×7×7 k-mesh, bands at 2 k-points): 15 s on 16 vCPUs (Intel Xeon).", "Together these used 33 vCPU-minutes."]}}